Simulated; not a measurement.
{"formula": "La9YMg2", "space_group": "P4/mmm", "property": "Bader charges", "method": {"name": "r²SCAN, with Bader's analysis of the density", "program": "our DFT code", "known_error": "In our tests on over 100 crystals, our DFT code's and VASP's mean charges of an element differed by 0.01 e in the median, and by about 0.3 e at most, in perchlorates, where our DFT code's match a calculation with all the electrons."}, "notes": ["Sites are numbered by element in the order of the structure's list, and are given only where an element's atoms differ by 0.05 e or more.", "A Bader charge is not an oxidation state: in a salt it's usually smaller, and in an alloy it also counts how the atoms share the space.", "Our own script averages the atoms' charges, and gives any maximum of the density on a bond between two like atoms of a non-metal or metalloid to those atoms.", "The remaining notes are on the crystal's structure and ground state.", "r²SCAN can give a metal moments that are too large, or that the real one lacks, and can choose the wrong order."], "caution": "Some of these results are doubtful; see the notes after them.", "values": {"mean_charges_e": null}, "structure": {"cell": {"a": 5.202, "c": 15.523}, "sites": [["La", "1a", 0, 0, 0], ["La", "2e", 0, 0.5, 0.5], ["La", "2g", 0, 0, 0.3372], ["La", "4i", 0, 0.5, 0.1697], ["Y", "1c", 0.5, 0.5, 0], ["Mg", "2h", 0.5, 0.5, 0.336]], "relaxed_in": "r²SCAN", "starting_structure": "a calculated one from the Alexandria database"}, "ground_state": {"method": "r²SCAN", "program": "our DFT code", "energy_above_hull_meV_per_atom": 39, "magnetic_order": "antiferromagnetic"}, "notes_on_the_results": {"notes": ["A run for this analysis departs from the ground state's: a moment differs by 0.29 μB. So one of the two isn't converged, or they are in different states. For that reason its figures, which follow, don't count as the crystal's values.", "Bader charges, in e, as each element's mean: La +0.11, Y +0.16 and Mg −0.56.", "Where an element's atoms differ, their charges by site are: La1 +0.00, La2 +0.20, La3 +0.15 and La4 +0.07.", "The atoms' regions have mean volumes, in Å³, of: La 36.2, Y 32.2 and Mg 31.1."]}, "run_times": {"this_property": ["Our DFT code, r²SCAN single point with Bader charges, 2 runs (24 atoms, 100 k-points, spin-polarised): 1.9 to 3.9 min each on 16 vCPUs (AMD EPYC)."]}}